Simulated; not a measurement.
{"formula": "FeMo2Se4", "space_group": "P-1", "property": "relaxed structure and formation energy", "method": {"name": "r²SCAN", "program": "dft", "known_error": "On compounds other than oxides and halides in our tests, it missed measured formation enthalpies by 0.06 eV per atom and volumes by 1.6% on average. Its competing phases and elements may have used any of our builds. Put on one zero, their energies agreed within 0.13 meV per atom in nine of ten, but about one magnetic run in fifty ended in another state."}, "notes": ["A learned potential took the relaxation's first steps, and DFT finished it. No distortion of lower symmetry was looked for, except any that an order of spins or orbitals brings, so the crystal may be unstable against one.", "The hull is built from a list of measured and predicted phases of these elements, in the same method. Most of those were relaxed by a learned potential and then loosely by DFT, which in a few left the potential's cell as it was.", "In our tests the cohesive energies of 22 transition metals missed by 0.4 eV per atom on average, and a compound carries its elements' errors in proportion.", "A label such as Mo1 counts that element's sites, in the structure's order.", "The formation energy is relative to ferromagnetic bcc Fe, bcc Mo and trigonal Se.", "Our list of phases has no other structure of this formula, so none was compared.", "r²SCAN puts the magnetic metals Cr, Fe and Co too low in energy beside many of their compounds, so this crystal's energy above the hull may be too high."], "caution": "Some of these results are doubtful; see the notes after them.", "structure": {"cell": {"a": 6.612, "b": 6.618, "c": 6.714, "alpha": 92.64, "beta": 93.74, "gamma": 94.28}, "sites": [["Fe", "2i", 0.0538, 0.4078, 0.2408], ["Mo", "2i", 0.0839, 0.7631, 0.446], ["Mo", "2i", 0.2631, 0.463, 0.5926], ["Se", "2i", 0.1115, 0.3042, 0.8905], ["Se", "2i", 0.2313, 0.1348, 0.3735], ["Se", "2i", 0.2626, 0.7933, 0.7885], ["Se", "2i", 0.3679, 0.6172, 0.2646]], "relaxed_in": "r²SCAN", "before_relaxation": {"source": "a guess, made by putting other elements into another crystal's structure, and relaxing or resizing it with learned potentials", "space_group": "P-1", "cell": {"a": 6.633, "b": 6.639, "c": 6.738, "alpha": 92.02, "beta": 94.34, "gamma": 93.87}, "sites": [["Fe", "2i", 0.0492, 0.4096, 0.2426], ["Mo", "2i", 0.0827, 0.765, 0.4475], ["Mo", "2i", 0.2659, 0.4597, 0.5923], ["Se", "2i", 0.1127, 0.2979, 0.8878], ["Se", "2i", 0.2296, 0.1339, 0.3744], ["Se", "2i", 0.2673, 0.7887, 0.7887], ["Se", "2i", 0.3656, 0.6157, 0.2655]]}}, "values": {"formation_energy_eV_per_atom": -0.536, "energy_above_hull_meV_per_atom": 106, "cohesive_energy_eV_per_atom": 4.26, "band_gap_eV": 0.38, "gap_is_direct": true, "least_direct_gap_eV": 0.38, "density_g_per_cm3": 6.41, "volume_Å3_per_atom": 20.86, "magnetic_order": "none", "dimensions_of_bonding": 3, "is_polar": false, "nearest_neighbours_Å": {"Fe–Se": 2.39, "Mo–Se": 2.5}, "neighbours": {"Fe": "5 Se at 2.39 to 2.48 Å and 4 Mo (2 at 2.62, 1 at 2.65 and 1 at 2.66 Å)", "Mo1 and Mo2": "5 Se at 2.50 to 2.66 Å, 2 Mo at 2.59 to 2.64 Å and 2 Fe at 2.62 to 2.66 Å", "Se1": "2 Fe at 2.44 and 2.48 Å and 2 Mo at 2.53 Å", "Se2 and Se4": "1 Fe at 2.40 Å and 3 Mo at 2.53 to 2.66 Å", "Se3": "1 Fe at 2.39 Å and 2 Mo at 2.50 and 2.51 Å"}, "shortest_distances_of_other_pairs_Å": {"Fe–Fe": 3.56}, "lowest_mixture_of_other_formulas": [{"formula": "MoSe2", "space_group": "R3m", "share_of_atoms": 0.857, "formation_energy_eV_per_atom": -0.749, "structure_is_from": "the Materials Project"}, {"formula": "Fe", "share_of_atoms": 0.143}], "energy_above_that_mixture_meV_per_atom": 106}, "notes_on_the_results": {"notes": ["With a gap as narrow as this crystal's, r²SCAN can put the wrong valley lowest, as it does in Ge.", "Through its 5 Se, Fe shares edges with 1 Fe and 4 Mo, and corners with 4 Mo. Through its 5 Se, each Mo shares edges with 2 Fe and 3 Mo, and corners with 2 Fe and 2 Mo (Mo–Se–Mo 129 to 131°).", "The relaxed crystal is itself among the listed phases, one built by analogy with a form of RuMo₂Se₄.", "No lower state came from starting with parallel or opposed spins.", "The band gap is direct, at Γ.", "In r²SCAN, a gap as narrow as this crystal's is often half the real one, or less."]}, "run_times": {"relaxation_and_ground_state": ["The learned potential PET-OMat, first guess at the structure, which DFT may not use (14 atoms): 14 s on 4 vCPUs (AMD EPYC).", "r²SCAN single point (14 atoms, 36 k-points, spin-polarised): 66 s on 4 vCPUs (Intel Xeon).", "r²SCAN single point, 21 runs: from 7 s (14 atoms, 80 k-points, light settings) to 56 s (28 atoms, 72 k-points, spin-polarised, light settings) on 16 vCPUs (AMD EPYC), summing to 9.4 min.", "r²SCAN relaxation, 5 runs: from 21 s (14 atoms, 90 k-points, 6 steps) to 3.5 min (28 atoms, 4×4×4 k-mesh, spin-polarised, 12 steps) on 16 vCPUs (AMD EPYC), summing to 9.3 min.", "r²SCAN single point (14 atoms, 144 k-points, spin-polarised, light settings): 40 s on 16 vCPUs (AMD EPYC).", "r²SCAN single point with band energies, 2 runs (14 atoms, 90 k-points): 12 s (bands at 7 k-points) and 22 s (bands at 244 k-points) on 16 vCPUs (AMD EPYC).", "Together these used 5.4 vCPU-hours."]}}